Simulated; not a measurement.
{"formula": "W2O2Te3Se4Cl8", "space_group": "Cc", "property": "Bader charges", "method": {"name": "r²SCAN+U+rVV10 (U = 3 eV on W), with Bader's analysis of the density", "program": "our DFT code", "known_error": "In our tests on over 100 crystals, our DFT code's and VASP's mean charges of an element differed by 0.01 e in the median, and by about 0.3 e at most, in perchlorates, where our DFT code's match a calculation with all the electrons."}, "notes": ["Sites are numbered by element in the order of the structure's list, and are given only where an element's atoms differ by 0.05 e or more.", "A Bader charge is not an oxidation state: in a salt it's usually smaller, and in an alloy it also counts how the atoms share the space.", "Our own script averages the atoms' charges, and gives any maximum of the density on a bond between two like atoms of a non-metal or metalloid to those atoms.", "The values leave out spin–orbit coupling.", "The remaining notes are on the crystal's structure and ground state.", "The magnetic orders were compared without spin–orbit coupling, which is strong on W, and can change which is lowest.", "r²SCAN+U+rVV10 can choose the wrong magnetic order, or give one to a crystal that really has none.", "A U can give moments to a compound with one d electron that really has none, as it does the metal SrVO₃, and VO₂, whose ions really pair."], "caution": "The crystal's structure or ground state is in some doubt; see the notes after the results.", "values": {"mean_charges_e": {"W": 2.56, "O": -1.05, "Te": 0.8, "Se": -0.23, "Cl": -0.56}, "charges_of_unlike_sites_e": {"Te1": 0.56, "Te2": 0.92, "Te3": 0.92}, "mean_basin_volumes_Å3": {"W": 11.3, "O": 13.9, "Te": 27.8, "Se": 30.9, "Cl": 29.0}}, "structure": {"cell": {"a": 12.016, "b": 10.734, "c": 15.437, "beta": 100.83}, "sites": [["W", "4a", 0, 0.0139, 0], ["W", "4a", 0.01, 0.0161, 0.7512], ["O", "4a", 0.0048, 0.0017, 0.1136], ["O", "4a", 0.0062, 0.026, 0.8638], ["Te", "4a", 0.0067, 0.4106, 0.86], ["Te", "4a", 0.061, 0.3582, 0.1643], ["Te", "4a", 0.4472, 0.1402, 0.0549], ["Se", "4a", 0.1411, 0.4582, 0.5839], ["Se", "4a", 0.1447, 0.4343, 0.3232], ["Se", "4a", 0.3647, 0.0609, 0.8964], ["Se", "4a", 0.3678, 0.0416, 0.6369], ["Cl", "4a", 0.1114, 0.1682, 0.4913], ["Cl", "4a", 0.1249, 0.1912, 0.7408], ["Cl", "4a", 0.1632, 0.1475, 0.0171], ["Cl", "4a", 0.173, 0.1084, 0.2623], ["Cl", "4a", 0.3369, 0.3921, 0.9554], ["Cl", "4a", 0.348, 0.3547, 0.2006], ["Cl", "4a", 0.3844, 0.3075, 0.4746], ["Cl", "4a", 0.397, 0.3318, 0.7272]], "relaxed_in": "r²SCAN+U+rVV10 (U = 3 eV on W)", "starting_structure": "a measured one from the Crystallography Open Database"}, "ground_state": {"method": "r²SCAN+U+rVV10", "program": "our DFT code", "energy_above_hull_meV_per_atom": 0, "magnetic_order": "ferromagnetic", "kind_of_order_is_decided_in_this_method": false}, "notes_on_the_results": {"notes": ["The remaining notes are on the crystal's structure and ground state.", "The magnetic order is undecided, since the lowest states are too close to rank with confidence.", "The gap depends on the order: in r²SCAN+U+rVV10 and on the same k-points, another state, with opposed spins and no net moment, has a gap that is 0.07 eV wider.", "The ground state's band edges weren't searched for again with spin–orbit coupling, so its gap with that may be too wide.", "The gap in r²SCAN+U+rVV10 may be too narrow, but a U on Mo or W can also open a gap in a crystal that is really a metal."]}, "run_times": {"this_property": ["Our DFT code, r²SCAN+U+rVV10 single point with Bader charges (38 atoms, 48 k-points, spin-polarised): 3.8 min on 16 vCPUs (AMD EPYC)."]}}